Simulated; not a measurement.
{"formula": "Ag3Sn2Si3P6", "space_group": "I-43m", "property": "lattice thermal conductivity", "of": {"temperature_K": 300}, "method": {"name": "the phonons' Boltzmann equation with three-phonon, four-phonon and isotope scattering, and wave-like tunnelling between branches, on forces from r²SCAN", "program": "The DFT code, phono3py 4.13 and FourPhonon 1.3, with our own scripts for the force constants and the isotopes' scattering", "known_error": "In our test of r²SCAN near 300 K on 44 crystals that are bonded in three dimensions, it lay typically 13% above single crystals' measured values and 50% above polycrystals', and one in ten was off by a factor of 2. Our tests used an earlier version of our scripts."}, "notes": ["The conductivity is a mean over directions, for the perfect lattice as it is at 0 K, whether or not that survives to this temperature.", "The force constants were fitted to the forces in 46 randomly displaced supercells, with Born charges found by perturbation theory with r²SCAN.", "The strongest bonds set the cubic forces' share, which says little of a loosely held atom.", "The carriers' medians are weighted by the heat that each mode carries, and that of the free path needn't be the product of the other two. These medians follow whichever modes still carry the heat, so more scattering can raise them.", "Branches are counted from the lowest at each wavevector.", "The phonons' mesh has 125 wavevectors, and a listed mode's share of the heat is that of all its equivalent wavevectors together. The modes nearest Γ also stand for the longer waves that the mesh misses, so their shares, and those of the lowest frequencies, depend on the mesh.", "Tunnelling between branches is in the conductivity, and is left out of the shares of the heat and of the medians.", "The grains' walls are taken to scatter every phonon.", "Wavevectors q are in the reciprocal axes of the conventional cell.", "The values leave out spin–orbit coupling."], "caution": "The crystal's structure or ground state is in some doubt; see the notes after the results.", "structure": {"cell": {"a": 10.407}, "sites": [["Ag", "12e", 0.1966, 0, 0], ["Sn", "8c", 0.2053, 0.2053, 0.2053], ["Si", "12d", 0.25, 0.5, 0], ["P", "24g", 0.1257, 0.1257, 0.6266]], "relaxed_in": "r²SCAN", "starting_structure": "a measured one from the Crystallography Open Database"}, "values": {"conductivity_W_per_m_K": 1.2, "isotopically_pure_conductivity_W_per_m_K": 1.2, "conductivity_in_100_nm_grains_W_per_m_K": 0.94, "frequency_below_which_heat_is_carried_in_100_nm_grains_cm-1": {"50%": 42, "90%": 289}, "percent_of_heat_by_the_lowest_three_branches_in_100_nm_grains": 61, "lattice_thermal_diffusivity_mm2_per_s": 0.65, "isochoric_heat_capacity_MJ_per_m3_K": 1.8, "heat_carriers": {"median_free_path_nm": null, "median_speed_km_per_s": 2.1, "median_lifetime_ps": null, "percent_of_heat_capacity_that_carries_half_the_heat": null}, "frequency_below_which_heat_is_carried_cm-1": {"50%": 39, "90%": 221}, "percent_of_heat_by_frequency_cm-1": {"0 to 50": 68, "50 to 100": 12, "100 to 150": 3, "150 to 200": 5, "200 to 250": 4, "250 to 300": 1, "300 to 350": 5, "over 350": 2}, "percent_of_heat_by_branch": {"1": 29, "2": 25, "3": 15, "4": 0, "5": 0, "6": 0, "7 to 84": 30}, "modes_that_carry_the_most_heat": [{"branch": 1, "at": "q = (1/5, 1/5, 0)", "equivalent_wavevectors": 12, "frequency_cm-1": 20, "speed_km_per_s": 2.1, "lifetime_ps": null, "percent_of_heat": null}, {"branch": 2, "at": "q = (1/5, 1/5, 0)", "equivalent_wavevectors": 12, "frequency_cm-1": 28, "speed_km_per_s": 2.7, "lifetime_ps": null, "percent_of_heat": null}, {"branch": 3, "at": "q = (1/5, 1/5, 0)", "equivalent_wavevectors": 12, "frequency_cm-1": 43, "speed_km_per_s": 3.6, "lifetime_ps": null, "percent_of_heat": null}, {"branch": 1, "at": "q = (2/5, 1/5, 1/5)", "equivalent_wavevectors": 24, "frequency_cm-1": 36, "speed_km_per_s": 1.8, "lifetime_ps": null, "percent_of_heat": null}, {"branch": 2, "at": "q = (2/5, 1/5, 1/5)", "equivalent_wavevectors": 24, "frequency_cm-1": 39, "speed_km_per_s": 1.8, "lifetime_ps": null, "percent_of_heat": null}, {"branch": 1, "at": "q = (2/5, 0, 0)", "equivalent_wavevectors": 6, "frequency_cm-1": 36, "speed_km_per_s": 2.1, "lifetime_ps": null, "percent_of_heat": null}, {"branch": 2, "at": "q = (2/5, 0, 0)", "equivalent_wavevectors": 6, "frequency_cm-1": 36, "speed_km_per_s": 2.1, "lifetime_ps": null, "percent_of_heat": null}, {"branch": 21, "at": "q = (3/5, 1/5, 0)", "equivalent_wavevectors": 24, "frequency_cm-1": 93, "speed_km_per_s": 1.3, "lifetime_ps": null, "percent_of_heat": null}], "heat_capacity_weighted_anharmonic_linewidth_percent_of_frequency": 2.4, "cubic_forces_at_classical_thermal_displacements_percent_of_harmonic": 17, "four_phonon_percent_of_heat_carrying_phonons_scattering": 11, "tunnelling_percent_of_conductivity": 16}, "ground_state": {"method": "r²SCAN", "program": "dft", "energy_above_hull_meV_per_atom": 0, "magnetic_order": "none"}, "notes_on_the_results": {"notes": ["The isotopes' scattering is by Tamura's formula, with each atom's density of modes from our own sum over 11,904 wavevectors, in place of phono3py's widths. The Boltzmann equation's time includes two further solutions that were made as checks.", "The conductivity may not be converged, since in the relaxation-time approximation it changes by 20% between a coarser mesh of phonons and this one.", "In a piezoelectric crystal single modes' lifetimes are sensitive to the dynamical quadrupoles, which are left out. So the listed modes have no lifetimes or shares of the heat, and only the speed is given for the carriers.", "The conductivity would be 13% higher without four-phonon scattering, and 1% higher in the relaxation-time approximation.", "Our own correction for the longest sound waves, which phono3py's mesh samples poorly, gives 19% of the conductivity.", "Tunnelling isn't calculated again for the mean values without four-phonon scattering, with one isotope of each element and in grains, but is held at 0.18 W/(m K).", "By the fitted force constants, the lowest optical mode at Γ is 54 cm⁻¹, with 93% of its kinetic energy on Ag; and the lowest mode of the waves that double the cell, at N, is 40 cm⁻¹, moving the atoms mostly across the wavevector, with 78% of its kinetic energy on Ag and 15% on Sn.", "A separate calculation of its harmonic spectrum, by frozen waves, found no imaginary mode at its own wavevectors.", "The remaining notes are on the crystal's structure and ground state.", "In r²SCAN, a gap as narrow as this crystal's is often half the real one, or less."]}, "run_times": {"this_property": ["Drawing of randomly displaced supercells: 2 s on 4 vCPUs (AMD EPYC).", "r²SCAN single point, 50 runs: from 17 s (84 atoms, 4 k-points) to 1.7 min (140 atoms, 12 k-points) on 16 vCPUs (AMD EPYC), summing to 30 min.", "r²SCAN DFPT permittivity and Born charges with their ground state (28 atoms, 4×4×4 k-mesh, further k-points of its own for the field's response): 4.1 min on 16 vCPUs (AMD EPYC).", "phono3py and FourPhonon, phonon Boltzmann transport with three-phonon scattering and randomly sampled four-phonon processes, after a fit of force constants to given forces (28 atoms, 125 three-phonon q-points): 1.7 min on 16 vCPUs (AMD EPYC).", "Together these used 9.4 vCPU-hours."]}}